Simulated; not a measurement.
{"formula": "C28H30N4O2S2", "space_group": "P-1", "property": "Bader charges", "method": {"name": "r²SCAN+rVV10, with Bader's analysis of the density", "program": "our DFT code", "known_error": "In our tests on over 100 crystals, our DFT code's and VASP's mean charges of an element differed by 0.01 e in the median, and by about 0.3 e at most, in perchlorates, where our DFT code's match a calculation with all the electrons."}, "notes": ["Sites are numbered by element in the order of the structure's list, and are given only where an element's atoms differ by 0.05 e or more.", "A Bader charge is not an oxidation state: in a salt it's usually smaller, and in an alloy it also counts how the atoms share the space.", "Our own script averages the atoms' charges, and gives any maximum of the density on a bond between two like atoms of a non-metal or metalloid to those atoms."], "caution": "The crystal's structure or ground state is in some doubt; see the notes after the results.", "values": {"mean_charges_e": {"C": 0.18, "H": 0.09, "O": -1.28, "N": -1.3, "S": 0.07}, "charges_of_unlike_sites_e": {"C1": 0.45, "C2": -0.03, "C3": -0.04, "C4": 0.0, "C5": -0.03, "C6": -0.05, "C7": 0.09, "C8": -0.04, "C9": -0.03, "C10": 0.34, "C11": 1.51, "C12": 0.01, "C13": 0.35, "C14": -0.01, "H1": 0.09, "H2": 0.07, "H3": 0.1, "H4": 0.55, "H5": 0.06, "H6": 0.06, "H7": 0.05, "H8": 0.03, "H9": 0.04, "H10": 0.01, "H11": 0.05, "H12": 0.05, "H13": 0.06, "H14": 0.04, "H15": 0.04}, "mean_basin_volumes_Å3": {"C": 9.6, "H": 6.2, "O": 16.6, "N": 12.0, "S": 32.4}}, "structure": {"cell": {"a": 7.235, "b": 9.109, "c": 9.824, "alpha": 96.84, "beta": 109.46, "gamma": 92.32}, "sites": [["C", "2i", 0.0117, 0.363, 0.1134], ["C", "2i", 0.0498, 0.502, 0.0768], ["C", "2i", 0.0636, 0.1503, 0.2539], ["C", "2i", 0.0699, 0.3042, 0.2508], ["C", "2i", 0.1184, 0.0954, 0.3861], ["C", "2i", 0.1314, 0.401, 0.3829], ["C", "2i", 0.1526, 0.6457, 0.1335], ["C", "2i", 0.1787, 0.1923, 0.5165], ["C", "2i", 0.1844, 0.3449, 0.5144], ["C", "2i", 0.3256, 0.2679, 0.9184], ["C", "2i", 0.398, 0.1, 0.1031], ["C", "2i", 0.409, 0.734, 0.6831], ["C", "2i", 0.4555, 0.6559, 0.8196], ["C", "2i", 0.4623, 0.8988, 0.7436], ["H", "2i", 0.0184, 0.0735, 0.1535], ["H", "2i", 0.1179, 0.9765, 0.3872], ["H", "2i", 0.1393, 0.5198, 0.3814], ["H", "2i", 0.1745, 0.8258, 0.0215], ["H", "2i", 0.2025, 0.1859, 0.859], ["H", "2i", 0.2239, 0.1487, 0.6194], ["H", "2i", 0.2317, 0.4204, 0.6158], ["H", "2i", 0.2557, 0.7104, 0.6129], ["H", "2i", 0.2727, 0.3783, 0.9183], ["H", "2i", 0.3242, 0.6308, 0.8478], ["H", "2i", 0.3351, 0.9535, 0.755], ["H", "2i", 0.4359, 0.2623, 0.8641], ["H", "2i", 0.4731, 0.0369, 0.3186], ["H", "2i", 0.4755, 0.4475, 0.1916], ["H", "2i", 0.4996, 0.3039, 0.3805], ["O", "2i", 0.2937, 0.993, 0.0195], ["N", "2i", 0.1065, 0.7216, 0.0134], ["N", "2i", 0.4081, 0.2368, 0.0661], ["S", "2i", 0.3022, 0.7232, 0.2975]], "relaxed_in": "r²SCAN+rVV10", "starting_structure": "a measured one from the Crystallography Open Database"}, "ground_state": {"method": "r²SCAN+rVV10", "program": "our DFT code", "energy_above_hull_meV_per_atom": 159, "magnetic_order": "none"}, "notes_on_the_results": {"notes": ["The remaining notes are on the crystal's structure and ground state.", "Its volume ends 5% smaller than in the measured structure from which it began. The calculation leaves out thermal and zero-point expansion.", "In our tests on crystals of molecules, so narrow a gap in r²SCAN+rVV10 was typically 25 to 40% narrower than HSE06's, which may itself be too narrow."]}, "run_times": {"this_property": ["Our DFT code, r²SCAN+rVV10 single point with Bader charges (66 atoms, 75 k-points): 36 s on 16 vCPUs (AMD EPYC)."]}}